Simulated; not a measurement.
{"material": "amorphous GeO₂", "defect": "interstitial Ag", "method": "These results are calculated by density functional theory, in the hybrid HSE06 unless a key names another functional. The film is modelled by 6 periodic cells, with no surface, which were chosen from 11 for a low energy and a wide gap. First the learned potential PET-MAD-S 1.6 quenched them from the melt at about 60 K/ps, with springs to keep hot anions from pairing. r²SCAN then aged each by keeping whichever of over 100 local disturbances lowered it, and r²SCAN+rVV10 relaxed it to zero stress. Plain r²SCAN then relaxed its atoms once more. Each site is a random hollow of a cell. The film only relaxes about the defect, and isn't melted or annealed with it, so an impurity that was there during growth may be bonded otherwise. The search can move the defect by a bond or more, and to another place at each charge. Our plane-wave PAW DFT code relaxed each charge at fixed volume and spin, first in r²SCAN (500 eV) from distorted starts and from the neighbouring charges' structures, and then in HSE06 (450 eV) from the best of those, at the k-point (¼, ¼, ¼), with Γ too for the band edges. Spin–orbit coupling and zero-point motion are left out. Charged cells have Kumagai and Oba's correction, and vertical levels that of Gake et al., both in our own code, with the film's dielectric constants from perturbation theory in r²SCAN, at Γ in one to three of its cells.", "known_error": "In our tests, mostly on vacancies, H and main-group guests in oxides and nitrides, a site's thermodynamic level in HSE06 moved by 0.05 eV in VASP at the same structures (root mean square), by 0.2 in a cell four times as large, and by 0.2 with 60% more starts, which moved a mean of six sites by 0.1. Most hardly moved, and a few by 1 eV or more. Those starts moved HSE06's vertical levels by 0.4 eV, and formation energies in both HSE06 and r²SCAN by 0.2, apart from two sites in Si₃N₄. Where we compared them, HSE06's gaps of such cells lay from about 1.5 eV under measured ones (SiO₂ and AlN) to about 1 over (Nb₂O₅), so whether a level near an edge is in a real film's gap isn't settled.", "check_against_measurements": "In HSE06, eleven vertical levels in amorphous oxides were 0.9 eV from measured absorption, photoemission and detrapping energies (root mean square), which misses our bar of 0.6, though an absorption also has the attraction that these leave out. The error in a change was 1.2 eV, against 2.1 for predicting none. HSE06's thermodynamic levels in two silicate glasses failed against redox potentials in melts: under 80% of pairs were in order, and changes were worse than predicting none. A melt compensates each charge and these cells don't, and the errors follow the defect's charge, by about 1 eV for each unit.", "definitions": "A level is the Fermi level at which two relaxed charges are equal in energy, whatever barrier lies between them. A vertical level keeps the atoms of its first charge, and has no attraction between electron and hole. Each method's edges are its own highest filled and lowest empty levels of the same cell with nothing added. They can be tail states, and they and the film's own traps can lie on the miscoordinated atoms that a fast quench leaves. U is the level at which a charge gains an electron less that at which it loses one. It is given only at sites where every carrier is on or beside the defect, and the spin on the Ag changes in both steps with no bond between anions made or broken, so its mean needn't be the difference of the mean levels. A carrier counts as spread if under about half of it lies in a sphere of 15 atoms' volume. So small a cell can't hold a shallow, hydrogen-like state. A state with no unpaired electron is spin-restricted. Each method has its own state of each charge, which is the lowest that it found, except that one with a spread carrier has to be 0.7 eV lower to count, and one with a carrier trapped elsewhere 0.5 eV. Charges that weren't tried can be lower, as the film itself can trap further carriers. A bond is any contact within 0.45 Å of the covalent radii's sum that no third atom bridges at over 80°. Formation energies have the Fermi level at the method's own valence edge, and exchange atoms with fcc Ag. They leave out what the glass itself gained, where undoing the defect shows a gain. If the Ag held all the change, its formal valence would be the charge. An atom's spin or share is that in its Voronoi cell.", "charges_tried": ["+2", "+1", "0", "−1"], "charges_left_out_as_too_large_for_the_cell": ["+3"], "site": "3 of 6", "place_angstrom": [9.45, 7.15, 5.03], "the_host_cells_atoms_by_number_of_bonds_in_r2scan": {"Ge": {"4": 36}, "O": {"2": 72}}, "structure_before_relaxing_made_from_the_r2scan_host": {"lattice_angstrom": [[11.871, 0.337, -0.143], [0.337, 11.503, -0.163], [-0.143, -0.163, 11.832]], "positions_angstrom": {"Ge1": [6.49, 5.72, 2.57], "Ge2": [10.63, 5.95, 10.09], "Ge3": [8.64, 4.11, 6.23], "Ge4": [8.66, 0.97, 2.35], "Ge5": [1.53, 6.76, 9.7], "Ge6": [4.38, 7.47, 6.93], "Ge7": [0.75, 2.35, 8.6], "Ge8": [7.07, 1.89, 9.2], "Ge9": [2.0, 2.02, 1.75], "Ge10": [11.28, 3.76, 1.53], "Ge11": [10.43, 9.79, 6.23], "Ge12": [10.94, 9.11, 3.03], "Ge13": [4.74, 0.14, 9.96], "Ge14": [5.95, 2.52, 6.36], "Ge15": [2.96, 2.74, 10.77], "Ge16": [10.2, 1.43, 7.1], "Ge17": [7.87, 9.61, 2.32], "Ge18": [10.35, 2.69, 4.35], "Ge19": [2.46, -0.08, 8.07], "Ge20": [8.98, 5.79, 0.71], "Ge21": [9.36, 3.16, 10.89], "Ge22": [9.09, 7.11, 7.65], "Ge23": [11.99, 11.28, 1.02], "Ge24": [6.32, 7.17, 9.45], "Ge25": [1.17, 9.81, 10.39], "Ge26": [5.7, 9.36, 11.66], "Ge27": [5.48, 4.32, 10.56], "Ge28": [6.53, 2.87, 1.51], "Ge29": [1.08, 4.96, 7.02], "Ge30": [4.41, 2.28, 3.77], "Ge31": [5.75, 7.99, 4.33], "Ge32": [1.73, 9.08, 6.42], "Ge33": [0.99, 6.77, 4.46], "Ge34": [3.48, 6.62, 2.73], "Ge35": [3.84, 4.47, 5.81], "Ge36": [3.2, 8.12, 0.17], "O37": [11.49, 7.48, 3.33], "O38": [11.06, 1.67, 5.58], "O39": [2.1, 1.61, 7.77], "O40": [6.76, 9.13, 3.55], "O41": [5.52, 8.43, 6.01], "O42": [2.46, 7.19, 1.43], "O43": [9.08, 2.77, 7.31], "O44": [4.82, 8.44, 0.72], "O45": [2.28, 10.72, 6.39], "O46": [10.09, 0.27, 1.73], "O47": [4.38, 3.99, 4.21], "O48": [9.88, 4.24, 5.01], "O49": [7.93, 7.46, 8.9], "O50": [0.08, 3.75, 7.76], "O51": [7.67, 6.58, 1.54], "O52": [3.05, 7.05, 10.5], "O53": [8.33, 4.36, -0.11], "O54": [6.54, 6.42, 4.16], "O55": [0.44, 5.8, 10.69], "O56": [4.79, 3.66, 7.03], "O57": [0.74, 8.33, 9.57], "O58": [7.11, 3.57, 5.57], "O59": [8.68, 1.9, 9.9], "O60": [10.59, 2.71, 0.29], "O61": [4.82, 10.84, 11.33], "O62": [4.43, 10.92, 8.32], "O63": [7.86, 1.84, 1.06], "O64": [2.23, 5.81, 3.68], "O65": [4.19, 7.98, 3.56], "O66": [1.06, 0.57, 1.58], "O67": [0.29, 6.03, 5.89], "O68": [5.19, 6.67, 8.23], "O69": [9.32, 8.48, 6.59], "O70": [6.66, 1.46, 7.54], "O71": [6.44, 0.49, 10.02], "O72": [2.78, 1.84, 3.31], "O73": [0.3, 9.51, 2.17], "O74": [10.33, 5.21, 1.71], "O75": [7.35, 9.62, 0.65], "O76": [1.84, 11.0, 9.33], "O77": [2.95, 8.32, 7.47], "O78": [11.46, 2.91, 3.05], "O79": [10.56, 6.72, 8.52], "O80": [6.13, 5.95, 10.69], "O81": [3.72, 4.3, 10.41], "O82": [9.85, 11.31, 6.92], "O83": [3.98, 1.7, 9.82], "O84": [1.92, 5.91, 8.23], "O85": [11.67, 10.81, 11.13], "O86": [1.7, 8.34, 4.85], "O87": [10.59, 10.02, 4.5], "O88": [3.21, 2.17, 0.51], "O89": [3.9, 6.21, 5.83], "O90": [6.46, 3.53, 9.34], "O91": [1.13, 3.53, 1.41], "O92": [9.57, 6.65, 11.31], "O93": [7.99, 11.25, 2.85], "O94": [11.98, 9.39, 6.93], "O95": [5.69, 3.48, 0.15], "O96": [11.3, 1.53, 8.46], "O97": [8.88, 1.99, 3.73], "O98": [5.07, 1.51, 5.2], "O99": [4.82, 5.72, 2.0], "O100": [5.89, 8.75, 10.04], "O101": [9.41, 8.8, 2.23], "O102": [2.19, 4.01, 6.08], "O103": [1.3, 2.78, 10.2], "O104": [5.44, 1.89, 2.43], "O105": [2.25, 9.48, 11.74], "O106": [10.28, 4.25, 9.87], "O107": [7.13, 4.12, 2.59], "O108": [8.41, 5.7, 6.88], "Ag109": [9.45, 7.15, 5.03]}}, "gap_in_hse06_ev": 5.15, "gap_in_r2scan_ev": 3.84, "levels": [{"charges": "+2/+1", "above_valence_edge_in_hse06_ev": 0.27, "below_conduction_edge_in_hse06_ev": 4.88, "above_valence_edge_in_r2scan_ev": -0.34}, {"charges": "+1/0", "above_valence_edge_in_hse06_ev": 4.8, "below_conduction_edge_in_hse06_ev": 0.35, "above_valence_edge_in_r2scan_ev": 3.73, "notes_on_hse06": ["Here the spin changes on the atoms beside the Ag, and hardly on the Ag itself."]}, {"charges": "0/−1", "above_valence_edge_in_hse06_ev": 4.42, "below_conduction_edge_in_hse06_ev": 0.73, "above_valence_edge_in_r2scan_ev": 3.48, "notes_on_hse06": ["Here the spin changes on the atoms beside the Ag, and hardly on the Ag itself."]}, {"charges": "+1/−1", "above_valence_edge_in_hse06_ev": 4.61, "below_conduction_edge_in_hse06_ev": 0.54, "above_valence_edge_in_r2scan_ev": 3.61}], "vertical_levels": [{"from_charge": "+2", "to_charge": "+1", "above_valence_edge_in_hse06_ev": 1.69, "below_conduction_edge_in_hse06_ev": 3.46}, {"from_charge": "0", "to_charge": "+1", "above_valence_edge_in_hse06_ev": 2.66, "below_conduction_edge_in_hse06_ev": 2.49}, {"from_charge": "0", "to_charge": "−1", "above_valence_edge_in_hse06_ev": 5.43, "below_conduction_edge_in_hse06_ev": -0.28, "notes_on_hse06": ["Here it lies within the conduction band."]}, {"from_charge": "−1", "to_charge": "0", "above_valence_edge_in_hse06_ev": 2.92, "below_conduction_edge_in_hse06_ev": 2.23}], "states_in_hse06": [{"charge": "+2", "unpaired_electrons": 1, "carriers": "on or beside the defect", "lowest_of_the_charges_tried_at_fermi_levels": "below 0.27 eV", "formation_energy_in_r2scan_ev": -1.52, "correction_included_in_hse06_ev": 1.6, "bonds_of_the_added_Ag": "O at 2.07, O at 2.09, O at 2.25, O at 2.33 Å", "atoms_with_most_spin": [{"atom": "Ag109", "spin": 0.57}, {"atom": "O37", "spin": 0.11, "from_the_added_atom_angstrom": 2.1, "bonds": "Ge at 1.80, Ge at 1.82, Ag at 2.09 Å"}], "unpaired_electrons_tried_in_either_method": [1], "starts": {"HSE06": 1, "r²SCAN": 13}, "largest_force_ev_per_angstrom": 0.024, "relaxed_positions_of_atoms_that_moved_over_0.15_angstrom": {"Ge4": [8.6, 0.82, 2.31], "Ge5": [1.45, 6.85, 9.6], "Ge17": [7.86, 9.43, 2.26], "Ge18": [10.3, 2.39, 4.26], "Ge24": [6.27, 7.01, 9.36], "Ge26": [5.82, 9.21, 11.51], "Ge33": [1.21, 6.86, 4.45], "Ge34": [3.56, 6.65, 2.58], "O40": [6.93, 8.95, 3.63], "O43": [9.18, 2.87, 7.23], "O44": [4.86, 8.33, 0.51], "O45": [2.18, 10.82, 6.44], "O46": [10.11, 0.17, 1.86], "O48": [9.78, 4.04, 4.75], "O49": [7.8, 6.75, 8.61], "O51": [7.73, 6.52, 1.7], "O52": [2.99, 7.1, 10.36], "O58": [7.09, 3.77, 5.68], "O61": [4.94, 10.69, 11.24], "O64": [2.3, 5.87, 3.56], "O67": [0.3, 5.93, 5.69], "O68": [5.01, 6.64, 8.23], "O69": [9.21, 8.61, 6.66], "O74": [10.3, 5.13, 1.84], "O75": [7.42, 9.31, 0.6], "O78": [11.35, 2.72, 2.97], "O79": [10.51, 6.92, 8.59], "O84": [1.77, 6.06, 8.08], "O89": [3.74, 6.23, 5.82], "O93": [7.83, 11.12, 2.63], "O97": [8.8, 1.68, 3.82], "O100": [6.21, 8.65, 9.9], "O106": [10.2, 4.37, 9.8], "O108": [9.08, 5.84, 6.36], "Ag109": [10.5, 5.81, 3.98]}}, {"charge": "+1", "unpaired_electrons": 0, "carriers": "on or beside the defect", "lowest_of_the_charges_tried_at_fermi_levels": "above 0.27 eV and below 4.61 eV", "formation_energy_in_r2scan_ev": -1.86, "correction_included_in_hse06_ev": 0.52, "bonds_of_the_added_Ag": "O at 2.40, O at 2.42 Å", "unpaired_electrons_tried_in_either_method": [0, 2], "starts": {"HSE06": 1, "r²SCAN": 17}, "largest_force_ev_per_angstrom": 0.015, "relaxed_positions_of_atoms_that_moved_over_0.15_angstrom": {"O54": [6.65, 6.5, 4.08], "O101": [9.35, 8.77, 2.43], "O108": [8.5, 5.8, 6.67], "Ag109": [9.38, 6.41, 4.01]}}, {"charge": "0", "unpaired_electrons": 1, "carriers": "on or beside the defect", "formation_energy_in_r2scan_ev": 1.87, "bonds_of_the_added_Ag": "O at 2.47, O at 2.51, O at 2.52, Ge at 2.74 Å", "atoms_with_most_spin": [{"atom": "Ge22", "spin": 0.33, "from_the_added_atom_angstrom": 2.7, "bonds": "O at 1.76, O at 1.81, O at 1.88, O at 1.93, Ag at 2.74 Å"}, {"atom": "O108", "spin": 0.15, "from_the_added_atom_angstrom": 3.4, "bonds": "Ge at 1.71, Ge at 1.88 Å"}, {"atom": "Ag109", "spin": 0.14}, {"atom": "O69", "spin": 0.14, "from_the_added_atom_angstrom": 2.5, "bonds": "Ge at 1.73, Ge at 1.93, Ag at 2.52 Å"}], "unpaired_electrons_tried_in_either_method": [1], "starts": {"HSE06": 1, "r²SCAN": 14}, "largest_force_ev_per_angstrom": 0.028, "relaxed_positions_of_atoms_that_moved_over_0.15_angstrom": {"Ge2": [10.42, 5.85, 9.88], "Ge3": [8.42, 3.83, 6.4], "Ge4": [8.73, 1.06, 2.2], "Ge5": [1.34, 6.79, 9.8], "Ge6": [4.48, 7.58, 7.12], "Ge7": [0.86, 2.29, 8.48], "Ge8": [7.18, 1.61, 9.25], "Ge10": [11.27, 3.96, 1.54], "Ge13": [4.82, -0.09, 9.84], "Ge14": [5.87, 2.2, 6.43], "Ge15": [3.0, 2.56, 10.72], "Ge17": [7.87, 9.87, 2.62], "Ge18": [10.4, 2.94, 4.31], "Ge19": [2.59, -0.1, 7.93], "Ge20": [8.85, 5.77, 0.52], "Ge22": [8.93, 6.85, 7.26], "Ge23": [11.91, 11.36, 0.91], "Ge24": [6.53, 7.16, 9.5], "Ge26": [5.85, 9.22, 11.79], "Ge27": [5.53, 4.15, 10.54], "Ge31": [5.9, 8.09, 4.51], "Ge34": [3.54, 6.77, 2.88], "Ge35": [4.01, 4.45, 6.03], "O38": [11.0, 1.76, 5.43], "O39": [2.27, 1.6, 7.69], "O40": [6.86, 9.39, 3.93], "O41": [5.68, 8.45, 6.19], "O42": [2.49, 7.43, 1.67], "O43": [9.08, 2.55, 7.4], "O44": [4.85, 8.28, 0.68], "O46": [9.88, 0.14, 1.33], "O47": [4.42, 3.95, 4.4], "O48": [9.63, 4.25, 5.18], "O49": [7.78, 7.55, 8.39], "O52": [2.8, 6.89, 10.74], "O54": [6.79, 6.6, 4.1], "O55": [0.15, 5.85, 10.66], "O56": [4.89, 3.47, 7.16], "O58": [7.11, 3.06, 5.54], "O59": [8.76, 1.7, 10.03], "O60": [10.53, 2.76, 0.48], "O61": [4.8, 10.34, 10.98], "O62": [4.56, 10.88, 8.1], "O63": [7.64, 1.77, 1.05], "O64": [2.33, 5.88, 3.8], "O65": [4.33, 8.05, 3.77], "O66": [0.77, 0.72, 1.86], "O68": [4.97, 7.37, 8.75], "O69": [9.36, 8.47, 6.31], "O70": [6.65, 1.2, 7.62], "O71": [6.52, 0.21, 10.05], "O72": [2.69, 1.96, 3.31], "O73": [0.19, 9.51, 1.96], "O74": [10.31, 5.42, 1.47], "O75": [7.0, 10.11, 1.15], "O76": [2.05, 10.92, 9.22], "O77": [2.91, 8.29, 7.29], "O78": [11.57, 3.64, 3.26], "O79": [10.38, 6.52, 8.28], "O80": [6.26, 5.72, 10.47], "O81": [3.79, 4.08, 10.29], "O83": [4.04, 1.45, 9.89], "O84": [1.77, 6.01, 8.31], "O85": [11.86, 11.07, 11.01], "O87": [10.84, 10.11, 4.42], "O88": [3.1, 1.99, 0.47], "O89": [4.39, 6.13, 6.14], "O90": [6.52, 3.2, 9.48], "O92": [9.23, 6.55, 10.98], "O93": [8.31, 11.46, 3.15], "O95": [5.58, 3.63, 0.31], "O96": [11.48, 1.42, 8.25], "O97": [9.22, 2.36, 3.2], "O98": [4.84, 1.35, 5.28], "O99": [4.8, 5.78, 2.17], "O100": [6.86, 8.42, 10.66], "O101": [9.29, 8.86, 2.41], "O102": [2.33, 4.17, 6.25], "O103": [1.37, 2.66, 10.1], "O108": [8.02, 5.2, 7.33], "Ag109": [9.43, 6.64, 4.58]}}, {"charge": "−1", "unpaired_electrons": 0, "carriers": "on or beside the defect", "lowest_of_the_charges_tried_at_fermi_levels": "above 4.61 eV", "formation_energy_in_r2scan_ev": 5.35, "correction_included_in_hse06_ev": 0.05, "bonds_of_the_added_Ag": "O at 2.25, Ge at 2.52 Å", "other_minima": [{"uncorrected_energy_over_this_in_hse06_ev": 0.17, "unpaired_electrons": 0}], "unpaired_electrons_tried_in_either_method": [0], "starts": {"HSE06": 2, "r²SCAN": 19}, "largest_force_ev_per_angstrom": 0.033, "relaxed_positions_of_atoms_that_moved_over_0.15_angstrom": {"Ge2": [10.41, 5.86, 9.92], "Ge3": [8.39, 3.74, 6.39], "Ge4": [8.77, 1.02, 2.24], "Ge5": [1.29, 6.85, 9.75], "Ge6": [4.39, 7.63, 7.11], "Ge7": [0.91, 2.28, 8.46], "Ge8": [7.15, 1.65, 9.3], "Ge10": [11.28, 3.97, 1.54], "Ge11": [10.49, 10.01, 5.58], "Ge12": [11.01, 9.21, 2.78], "Ge13": [4.82, -0.09, 9.83], "Ge14": [5.83, 2.22, 6.45], "Ge15": [3.01, 2.53, 10.74], "Ge16": [10.38, 1.41, 6.95], "Ge17": [7.93, 9.83, 2.66], "Ge18": [10.44, 2.99, 4.33], "Ge19": [2.59, -0.12, 7.88], "Ge20": [8.85, 5.8, 0.55], "Ge21": [9.33, 3.05, 11.02], "Ge22": [8.8, 6.61, 7.23], "Ge23": [11.92, 11.35, 0.82], "Ge24": [6.46, 7.15, 9.53], "Ge25": [1.27, 9.92, 10.29], "Ge26": [5.87, 9.26, 11.82], "Ge27": [5.5, 4.16, 10.63], "Ge28": [6.46, 2.88, 1.67], "Ge30": [4.27, 2.29, 3.9], "Ge31": [5.83, 8.09, 4.49], "Ge32": [1.65, 9.1, 6.26], "Ge35": [3.98, 4.49, 6.04], "O38": [11.18, 1.91, 5.46], "O39": [2.31, 1.6, 7.66], "O40": [6.67, 9.38, 3.74], "O41": [5.57, 8.5, 6.15], "O42": [2.49, 7.39, 1.58], "O43": [9.12, 2.51, 7.4], "O46": [9.9, 0.13, 1.31], "O47": [4.4, 3.97, 4.41], "O48": [9.58, 4.25, 5.19], "O49": [7.74, 7.4, 8.43], "O52": [2.78, 6.97, 10.65], "O54": [6.7, 6.58, 4.14], "O55": [0.13, 5.95, 10.67], "O56": [4.91, 3.54, 7.16], "O57": [0.69, 8.48, 9.5], "O58": [7.1, 2.96, 5.5], "O59": [8.74, 1.74, 10.06], "O60": [10.48, 2.74, 0.56], "O61": [4.8, 10.39, 11.01], "O62": [4.57, 10.88, 8.08], "O63": [7.67, 1.77, 1.12], "O65": [4.28, 8.0, 3.71], "O66": [0.78, 0.68, 1.86], "O67": [0.27, 5.93, 5.75], "O68": [4.91, 7.37, 8.73], "O69": [9.17, 9.1, 5.08], "O70": [6.6, 1.25, 7.66], "O71": [6.52, 0.21, 10.05], "O72": [2.67, 1.97, 3.31], "O73": [0.19, 9.39, 1.62], "O74": [10.34, 5.44, 1.44], "O75": [7.08, 10.11, 1.14], "O76": [2.11, 10.97, 9.21], "O77": [2.83, 8.38, 7.35], "O78": [11.58, 3.72, 3.26], "O79": [10.3, 6.37, 8.29], "O80": [6.15, 5.76, 10.57], "O81": [3.76, 4.08, 10.37], "O82": [9.99, 11.38, 6.55], "O83": [4.07, 1.47, 9.88], "O84": [1.7, 6.05, 8.26], "O85": [11.88, 11.19, 10.91], "O86": [1.79, 8.27, 4.75], "O87": [11.3, 10.41, 4.03], "O88": [3.09, 1.93, 0.47], "O89": [4.26, 6.18, 6.13], "O90": [6.49, 3.23, 9.55], "O91": [1.1, 3.52, 1.26], "O92": [9.2, 6.57, 11.01], "O93": [8.35, 11.43, 3.18], "O94": [11.84, 9.34, 6.56], "O95": [5.57, 3.56, 0.37], "O96": [11.53, 1.4, 8.25], "O97": [9.29, 2.31, 3.26], "O98": [4.75, 1.38, 5.34], "O100": [6.8, 8.45, 10.62], "O102": [2.31, 4.14, 6.29], "O103": [1.39, 2.63, 10.1], "O104": [5.37, 1.91, 2.62], "O106": [10.33, 4.11, 10.06], "O108": [7.91, 4.99, 7.44], "Ag109": [9.43, 6.87, 4.81]}}]}